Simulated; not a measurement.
{"formula": "CsRb2Ga9", "space_group": "I-4m2", "property": "spin–orbit splittings at the band edges", "method": {"name": "r²SCAN with spin–orbit coupling", "program": "dft", "known_error": "In our tests on 11 semiconductors with no atom heavier than tellurium, r²SCAN's split-off energies were typically 5% under the measured ones (in Carrier and Wei, arXiv:cond-mat/0403409), while its gaps are usually too narrow, and its spin splittings have had only one test against measurement (Sakano et al., arXiv:1205.3005)."}, "notes": ["The bands, and so the gap, were made self-consistent with spin–orbit coupling, with no atom moved.", "Coordinates of k are in the reciprocal axes of the conventional cell."], "caution": "The crystal's structure or ground state is in some doubt; see the notes after the results.", "values": {"r²SCAN_gap_without_the_coupling_eV": 0.36, "r²SCAN_gap_with_the_coupling_eV": 0.35, "valence_top_at": "near k = (0.39, 0.08, 0.97)", "conduction_bottom_at": "zone-boundary point k = (0.5, 0.5, 0)", "valence_spin_splitting_meV": 25, "conduction_spin_splitting_meV": 0, "conduction_spin_splitting_coefficient_α_eV_Å": 0.16}, "structure": {"cell": {"a": 6.306, "c": 15.162}, "sites": [["Cs", "2a", 0, 0, 0], ["Rb", "4f", 0, 0.5, 0.1281], ["Ga", "2b", 0, 0, 0.5], ["Ga", "8i", 0.2074, 0, 0.2246], ["Ga", "8i", 0.3061, 0, 0.3898]], "relaxed_in": "r²SCAN", "starting_structure": "a calculated one from the Open Quantum Materials Database"}, "ground_state": {"method": "r²SCAN", "program": "dft", "energy_above_hull_meV_per_atom": 4, "magnetic_order": "none"}, "notes_on_the_results": {"notes": ["Without the coupling, neither edge is a threefold level that lies clear of the other bands, so no split-off energy is given.", "Spins at the valence edge: the band's two branches lie 25 meV apart. The edge is a valley away from the k-points at which time reversal makes them meet, so it has no linear coefficient. Of such points the band comes nearest to the edge at the zone-boundary point k = (0.5, 0, 0.5), 357 meV lower, near which its branches part by 2αk, with α of 0.14 eV Å along [3 0 −2] and next to nothing across it.", "Spins at the conduction edge: the band's two branches lie within 1 meV of each other. Near the zone-boundary point k = (0.5, 0.5, 0) they part by 2αk, with a linear coefficient α of 0.16 eV Å along [0 0 1] and next to nothing across it. The spins keep mostly to one axis, along [0 0 1]. Their component along it makes up 98% of their squared length, with each direction of k weighted by its splitting squared. Rashba's pattern makes up 0% of the spins' squared length, with the same weights.", "The remaining notes are on the crystal's structure and ground state.", "In r²SCAN, a gap as narrow as this crystal's is often half the real one, or less."]}, "run_times": {"this_property": ["r²SCAN+SOC single point with band energies (12 atoms, 75 k-points, with a search for the band edges over many further k-points): 26 s on 16 vCPUs (AMD EPYC)."]}}